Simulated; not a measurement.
{"formula": "CdZn4Se4S", "space_group": "Imm2", "property": "thermal expansion", "method": {"name": "the quasi-harmonic approximation to first order (Grüneisen's relation), by finite displacements in r²SCAN", "program": "The DFT code for the forces and stresses, with our own scripts for the phonons and their sums", "known_error": "In our test of r²SCAN on 31 insulators without moments, mostly simple and all bonded in three dimensions, which left out unsettled results, the mean coefficient near 300 K was typically 9% from the measured one, and nine in ten were within 20%."}, "notes": ["Wavevectors q are in the reciprocal axes of the conventional cell.", "The remaining notes are on the crystal's structure and ground state.", "The gap in r²SCAN is typically 20 to 30% too narrow, by our tests."], "structure": {"cell": {"a": 4.03, "b": 20.11, "c": 5.722}, "sites": [["Cd", "2a", 0, 0, 0], ["Zn", "4d", 0, 0.203, 0.0213], ["Zn", "4d", 0, 0.4007, 0.0198], ["Se", "4d", 0, 0.105, 0.2758], ["Se", "4d", 0, 0.3016, 0.2743], ["S", "2b", 0, 0.5, 0.2309]], "relaxed_in": "r²SCAN", "starting_structure": "a calculated one from the Materials Project"}, "values": {"mean_linear_expansion_at_300_K_1e-6_per_K": null}, "ground_state": {"method": "r²SCAN", "program": "dft", "energy_above_hull_meV_per_atom": 13, "magnetic_order": "none"}, "notes_on_the_results": {"notes": ["The expansion isn't settled, since its modes vary too much over the zone: a set of wavevectors and a finer one give mean linear coefficients of 7.8 and 7.0 × 10⁻⁶/K, and differ by up to 2.8 along an axis. The numbers that follow may be far off, and aren't counted as results. The phonons are frozen waves at 4 special wavevectors, in supercells of up to 40 atoms, with the crystal pulled and pushed by up to 0.8%. As a check, a set that samples the zone more coarsely (one special wavevector, in a supercell of 40 atoms) gives a mean coefficient of 7.8 × 10⁻⁶/K and a mean Grüneisen parameter of 0.88, both at 300 K. Along an axis the two sets' coefficients differ by up to 2.8 × 10⁻⁶/K. Both sets were chosen by the learned potentials PET-OMAD and PET-MAD, which give 7.4 and 8.0 × 10⁻⁶/K for the mean coefficient at 300 K, on structures that the potentials relaxed and DFT didn't.", "At 300 K the mean linear coefficient is 7.0 × 10⁻⁶/K: 5.8 along a, 5.8 along b and 9.5 along c. The mean coefficient is 6.2 at 200 K, 7.3 at 400 K, 7.5 at 500 K, 7.6 at 700 K, 7.7 at 1000 K and 7.7 at 1300 K, and averages 7.5 from 300 to 1000 K. The modes and the stiffness are kept as at 0 K, so above 300 K a real crystal's coefficient usually rises further than these do. At 100 K these wavevectors give 3.1, which may be far off, since they stand poorly for the lowest modes.", "At 300 K the coefficient is the mean Grüneisen parameter, 0.79, times the heat capacity, 1.68 J/(K cm³), over three times the bulk modulus, 63.3 GPa by Reuss's bound, all at the volume that zero-point motion gives at 0 K. The first two multiply to the thermal pressure coefficient, by which the pressure rises at fixed volume: 1.33 MPa/K. The full quasi-harmonic approximation, which lets the crystal soften as it swells and here, as a simplification, takes each frequency as a straight line in the strain, gives 7.3 × 10⁻⁶/K, and in insulators tends to overshoot.", "The lowest third of the modes, at 64 cm⁻¹ on average and with 45% of their kinetic energy on Zn, have a Grüneisen parameter of −0.60, and add −1.8 × 10⁻⁶/K to the mean coefficient. For the middle third (172 cm⁻¹, 45% on Se) those are 1.38 and 4.1, and for the highest (234 cm⁻¹, 41% on Se) 1.71 and 4.8. In the coarser set of wavevectors the parameters differ from these by up to 0.21, and the frequencies by up to 10%.", "Modes with a negative Grüneisen parameter, which stiffen as the crystal swells, take 2.0 × 10⁻⁶/K from the mean coefficient, which is 22% of what the rest adds. In the coarser set that share is 14%. They lie at 60 cm⁻¹ on average, with 39% of their kinetic energy on Zn.", "If the cell were held, the thermal pressure would grow by 1.28 along a, 1.30 along b and 1.42 along c, in MPa/K. The compliances that turn that into strain, at the volume of 0 K, are S₁₁ = 13.6, S₂₂ = 13.4, S₃₃ = 21.7, S₁₂ = 0.17, S₁₃ = −8.29 and S₂₃ = −8.29 per TPa.", "Zero-point motion changes the static crystal's volume by +0.41%, and warming to 300 K by a further +0.36%, which makes 23.36 Å³ per atom. That takes the bulk modulus from the static crystal's 64.3 GPa to 62.4. The heat capacity at 300 K is 23.6 J/(K·mol of atoms) at constant volume, and 23.7 at constant pressure.", "The calculated modes' frequencies follow, in cm⁻¹ at the volume of 0 K, with each one's Grüneisen parameter under an even pressure in brackets. At q = (0, 1/2, 0), which stands for 25.0% of the zone: 15 (−0.72), 22 (0.11), 37 (1.14), 41 (−0.80), 57 (−1.09), 60 (0.12), 66 (−1.04), 71 (−0.57), 71 (−0.97), 85 (0.08), 92 (−0.02), 104 (1.02), 143 (1.08), 166 (1.17), 179 (1.28), 189 (1.53), 193 (1.52), 197 (1.44), 198 (1.98), 199 (1.88), 199 (2.06), 202 (2.01), 204 (2.10), 212 (1.92), 216 (1.70), 222 (1.28), 238 (1.16), 256 (1.45), 282 (1.49), 324 (1.52). At q = (0, 0, 1/2), which stands for 25.0% of the zone: 45 (−1.76), 51 (−0.93), 53 (−1.03), 55 (−1.30), 57 (−0.94), 60 (−0.58), 61 (−0.61), 61 (−0.40), 65 (−0.18), 69 (−0.06), 111 (1.25), 126 (1.15), 130 (1.07), 158 (0.85), 166 (0.81), 189 (1.61), 196 (1.63), 2 × 199 (2.10), 201 (1.95), 202 (1.91), 2 × 203 (2.00), 209 (1.68), 216 (1.57), 224 (1.38), 231 (1.26), 255 (1.43), 297 (1.30), 303 (1.75). At q = (1/2, 0, 0), which stands for 25.0% of the zone: 52 (−1.08), 60 (−1.18), 67 (−0.84), 69 (−1.01), 74 (−0.52), 74 (−0.67), 78 (−0.67), 79 (−0.50), 86 (0.06), 86 (−0.27), 137 (1.06), 147 (1.13), 149 (1.20), 174 (1.35), 178 (1.25), 192 (1.59), 199 (1.50), 200 (1.66), 201 (1.76), 201 (2.08), 202 (2.08), 202 (1.70), 206 (1.68), 208 (1.95), 211 (1.85), 216 (1.70), 218 (1.60), 285 (1.57), 296 (1.21), 299 (1.81). At q = (1/2, 1/2, 1/2), which stands for 25.0% of the zone: 51 (−1.20), 53 (−0.99), 57 (−1.15), 67 (−0.66), 70 (−0.57), 73 (−0.50), 81 (−0.24), 85 (−0.12), 92 (−0.18), 94 (−0.09), 146 (0.89), 160 (1.10), 165 (0.84), 167 (0.85), 169 (1.30), 182 (1.46), 187 (1.52), 198 (1.70), 198 (1.66), 201 (2.09), 201 (2.02), 205 (1.82), 208 (1.87), 209 (1.83), 209 (1.92), 213 (1.95), 214 (1.92), 284 (1.56), 293 (1.28), 301 (1.79).", "In DFT the crystal has no imaginary mode at the wavevectors that were calculated for these numbers, near the volume that zero-point motion gives it. It is stable throughout the zone in the learned potentials PET-OMAD, PET-MAD and PET-OMat, on structures that the potentials relaxed and DFT didn't. Left out are defects, melting and other changes of phase, and any anharmonicity beyond the modes' shift with strain.", "A separate calculation of its harmonic spectrum, by frozen waves, found no imaginary mode at its own wavevectors."]}, "run_times": {"this_property": ["The learned potential PET-OMAD, relaxation, and quasi-harmonic phonons in supercells (10-atom unit cell): 84 s on 4 vCPUs (AMD EPYC).", "The learned potential PET-MAD, relaxation, and quasi-harmonic phonons in supercells (10-atom unit cell): 1.9 min on 4 vCPUs (AMD EPYC).", "The learned potential PET-OMat, relaxation, and quasi-harmonic phonons in supercells (10-atom unit cell): 58 s on 4 vCPUs (Intel Xeon).", "r²SCAN single point, 34 runs (10 atoms, 96 k-points): 14 to 26 s each on 4 vCPUs, summing to 10 min.", "r²SCAN single point, 312 runs (40 atoms): from 24 s (24 k-points) to 2.4 min (30 k-points) on 16 vCPUs, summing to 3.8 h.", "Together these used 62 vCPU-hours."]}}